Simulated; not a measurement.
{"title": "The residual resistivity of OsSi (CsCl type) with vacancies on sites of Si, 6.1 for each 100 of all its sites, which is 12% of its Si sites", "composition, at.%": {"Si": 46.7, "Os": 53.3}, "the perfect crystal": "OsSi (CsCl type), Pm-3m (221)", "series": ["The residual resistivity of OsSi (CsCl type) with vacancies on sites of Si", "The residual resistivity of OsSi (CsCl type) with defects, about 6 for each 100 of all the crystal's sites", "The residual resistivity of silicides with vacancies on sites of Si, about 6 for each 100 of all the crystal's sites"], "method": "The Kubo–Greenwood formula, summed by our own script on the levels and velocities of plane-wave PAW DFT in VASP 6.6.1, in r²SCAN, PBEsol and LDA, all on structures that PBEsol relaxed at 400 eV on 2×2×2 k-points. Each method has one self-consistent run on each cell, on 8 other inequivalent k-points, at 400 eV, with a Gaussian smearing of 0.1 eV and the PBE PAW datasets Si and Os. The runs have no spin, and no moments were tried. A periodic cell conducts perfectly by itself, so each one's conductivity, as a mean over directions, was summed with an added scattering rate η of 0.1 to 0.5 eV (a Lorentzian's half width), and fitted to 1/(ρ + aη) + cη. The result is the cells' mean ρ, and the extrapolation is our own. The atoms are at rest, so it leaves out phonons, as well as grain boundaries, surfaces, spin–orbit coupling and localisation beyond the cell.", "structures found by": "Three supercells of different shapes each had 106 Si and 106 Os sites. In each, 13 random Si atoms were taken out. Each cell was shaken and relaxed on the learned potential PET-MAD, and PBEsol then relaxed its atoms and its cell. The disorder is frozen in, and wasn't annealed. We didn't calculate whether the crystal would hold so much, or would hold it in this form, so a real film may instead have other defects, clusters or a second phase.", "our tests": "We compared about 680 of our results with about 3 defects for each 100 sites, in PBEsol, with the dilute limit by another method and program, which they needn't match exactly. In hosts with ample carriers, about 530 defects with no spin gave a median of 0.99 times that limit, with four fifths between 0.78 and 1.22 times, and all between 0.3 and 2.5. Another 70 weak scatterers, whose limit is under 5 µΩ·cm, gave 0.8 to 2.3 times, and 34 that were run with spin 0.2 to 1.9. In semimetals and other hosts with few carriers, 46 gave 0.1 to 3.3 times. That leaves out the cases that we call unresolved and ten whose guests lay in another place, and no larger amount was compared. The functionals share these errors, so their spread is no bound on them.", "lab check": "This method narrowly passed its lab check on crystals. r²SCAN (or PBEsol, for three with moments) was off by a factor of 1.32 on average, where our limit for passing is 1.35, against the measured residual resistivities of 21 crystals with 2 to 26% of vacancies or solutes. It gave 0.6 to 1.3 times the measured value, but 3.5 times for one nitride whose perfect crystal is unstable. It put in the right order all ten pairs that differ only in amount, and whose measured values differ by over 20%. None had interstitials or exchanged atoms, and none was of NiAl, TiN, Ru, Mo, Rh or Ir.", "doubts": ["Spin–orbit coupling, which these values lack, raised the resistivity of a lone defect of their sort by 136% in our other runs."], "results": {"r²SCAN": {"the residual resistivity, in µΩ·cm": 30.6, "the same from each cell alone, µΩ·cm": [31.0, 27.7, 33.1], "the same from η of 0.2 to 0.6 eV, µΩ·cm": 32.1, "the same for the perfect crystal, which should give zero, µΩ·cm": 1.3, "states at the Fermi level, per eV and atom": 0.44, "the perfect crystal's states there": 0.14}, "PBEsol": {"the residual resistivity, in µΩ·cm": 26.5, "the same from each cell alone, µΩ·cm": [25.0, 24.8, 29.6], "the same from η of 0.2 to 0.6 eV, µΩ·cm": 28.1, "the same for the perfect crystal, which should give zero, µΩ·cm": 1.2, "states at the Fermi level, per eV and atom": 0.47, "the perfect crystal's states there": 0.16}, "LDA": {"the residual resistivity, in µΩ·cm": 26.1, "the same from each cell alone, µΩ·cm": [24.8, 24.2, 29.2], "the same from η of 0.2 to 0.6 eV, µΩ·cm": 27.6, "the same for the perfect crystal, which should give zero, µΩ·cm": 1.2, "states at the Fermi level, per eV and atom": 0.47, "the perfect crystal's states there": 0.16}}, "the methods' range, as % of their mean": 16, "the resistivity over the number of defects for each 100 of all the sites, µΩ·cm": {"r²SCAN": 5.0, "PBEsol": 4.3, "LDA": 4.3}, "the relaxed cells, in PBEsol": {"density, g/cm³": 14.4, "the perfect crystal's density, g/cm³": 14.3, "swelling over the perfect crystal with as many sites, % by volume (unsure by 0.5 points or more)": -2.5, "the largest principal strain of any cell against the perfect crystal, at equal volumes, % (unsure by up to 2 points)": 0.2, "rms move of the atoms from their sites, Å": 0.07, "shortest and typical distance from an atom of the first element to the nearest of the second, Å": {"Si–Si": [2.78, 2.89], "Si–Os": [2.39, 2.46], "Os–Os": [2.36, 2.88]}}, "the first cell": {"vectors, Å": [[-0.019, -11.665, 5.831], [2.902, -5.819, -11.644], [14.574, 2.938, 2.912]], "atoms, Å": [["Si", 4.42, -10.36, -7.34], ["Si", 4.28, -16.1, -4.36], ["Si", 4.43, -13.1, -4.43], ["Si", 4.36, -13.14, -1.42], ["Si", 4.38, -10.22, -4.38], ["Si", 4.4, -10.23, -1.43], ["Si", 4.29, -10.08, 1.51], ["Si", 4.35, -10.2, 4.35], ["Si", 4.38, -7.26, -7.39], ["Si", 4.36, -7.29, -4.36], ["Si", 4.37, -7.29, -1.33], ["Si", 4.35, -7.32, 4.37], ["Si", 4.41, -4.32, -7.28], ["Si", 4.46, -4.35, -4.36], ["Si", 4.36, -4.34, -1.34], ["Si", 7.25, -10.18, -7.37], ["Si", 4.46, -13.11, 1.48], ["Si", 4.37, -1.45, -1.48], ["Si", 4.29, -1.52, 1.45], ["Si", 7.25, -15.89, -4.4], ["Si", 7.25, -13.1, -1.45], ["Si", 7.27, -10.34, -4.41], ["Si", 7.34, -10.19, -1.43], ["Si", 7.33, -10.32, 1.53], ["Si", 7.29, -10.06, 4.37], ["Si", 7.27, -7.28, -7.29], ["Si", 7.27, -7.22, -4.35], ["Si", 7.25, -7.27, -1.42], ["Si", 7.25, -7.31, 1.53], ["Si", 10.11, -13.11, -4.45], ["Si", 7.26, -4.36, -7.23], ["Si", 7.25, -4.39, -1.5], ["Si", 7.23, -4.35, 1.45], ["Si", 7.18, -4.53, 4.33], ["Si", 7.3, -1.45, -1.5], ["Si", 7.3, -1.41, 1.43], ["Si", 10.14, -7.27, -7.28], ["Si", 7.28, -10.19, 7.26], ["Si", 10.15, -13.05, -1.43], ["Si", 10.16, -10.21, -4.29], ["Si", 10.16, -10.18, 1.49], ["Si", 10.17, -7.28, -4.36], ["Si", 10.16, -7.35, -1.46], ["Si", 10.18, -7.28, 1.47], ["Si", 10.1, -7.34, 4.38], ["Si", 13.07, -13.08, -4.34], ["Si", 10.12, -4.3, -7.27], ["Si", 10.08, -4.33, -4.36], ["Si", 10.14, -4.22, -1.5], ["Si", 10.17, -4.36, 1.47], ["Si", 10.17, -4.37, 4.38], ["Si", 10.1, -1.43, -4.27], ["Si", 10.18, -1.42, 1.36], ["Si", 13.09, -7.26, -7.27], ["Si", 10.19, 1.51, 1.36], ["Si", 13.17, -13.08, -1.44], ["Si", 13.09, -10.22, -4.36], ["Si", 13.0, -10.2, -1.45], ["Si", 13.09, -10.2, 1.49], ["Si", 13.02, -10.18, 4.39], ["Si", 13.07, -7.28, -4.35], ["Si", 13.1, -7.28, -1.45], ["Si", 13.07, -7.3, 1.46], ["Si", 13.21, -7.27, 4.4], ["Si", 13.13, -7.3, 7.39], ["Si", 13.09, -4.33, -7.27], ["Si", 13.08, -4.31, -4.36], ["Si", 13.1, -4.34, -1.45], ["Si", 13.1, -4.36, 1.46], ["Si", 13.11, -4.36, 4.37], ["Si", 16.13, -10.21, -4.38], ["Si", 13.06, -1.38, -4.36], ["Si", 13.0, -1.42, -1.45], ["Si", 13.1, -1.4, 1.46], ["Si", 13.12, -1.44, 4.38], ["Si", 13.12, 1.49, 1.43], ["Si", 16.11, -4.25, -7.27], ["Si", 16.02, -10.26, -1.45], ["Si", 16.03, -10.18, 1.47], ["Si", 1.44, -13.04, 1.48], ["Si", 16.05, -7.26, -4.38], ["Si", 16.04, -7.28, -1.46], ["Si", 1.47, -10.2, -1.33], ["Si", 1.49, -10.1, 4.29], ["Si", 16.03, -4.34, -4.37], ["Si", 16.03, -4.35, -1.46], ["Si", 1.47, -7.27, -1.42], ["Si", 1.49, -7.37, 1.51], ["Si", 16.05, -1.43, -4.48], ["Si", 1.46, -4.38, -4.37], ["Si", 1.47, -4.37, -1.43], ["Si", 1.52, -4.29, 1.46], ["Si", 1.46, -1.43, -1.33], ["Os", 14.57, -2.89, 5.77], ["Os", -0.01, -11.65, 5.82], ["Os", 2.92, -14.58, -5.78], ["Os", 2.92, -14.52, -2.88], ["Os", 2.87, -11.65, -5.81], ["Os", 2.91, -11.65, -2.91], ["Os", 2.94, -11.7, 0.01], ["Os", 2.93, -11.7, 2.93], ["Os", 2.88, -8.76, -8.72], ["Os", 2.94, -8.74, -5.83], ["Os", 2.9, -8.75, -2.91], ["Os", 2.91, -8.75, -0.02], ["Os", 2.91, -8.68, 2.93], ["Os", 2.93, -5.82, -8.7], ["Os", 2.9, -5.82, -5.8], ["Os", 2.92, -5.82, -2.9], ["Os", 2.86, -5.82, 0.01], ["Os", 3.04, -5.86, 2.79], ["Os", 2.9, -2.94, -5.81], ["Os", 2.89, -2.92, -2.94], ["Os", 2.91, -2.88, -0.03], ["Os", 2.94, 0.06, -0.01], ["Os", 5.78, -14.56, -5.82], ["Os", 5.79, -14.57, -2.92], ["Os", 5.81, -11.66, -5.86], ["Os", 5.81, -11.65, -2.88], ["Os", 5.82, -11.63, 0.03], ["Os", 5.82, -11.62, 2.95], ["Os", 5.8, -8.73, -8.7], ["Os", 5.84, -8.75, -5.79], ["Os", 5.8, -8.76, -2.9], ["Os", 5.87, -8.78, 0.0], ["Os", 5.83, -8.73, 2.91], ["Os", 5.8, -8.75, 5.81], ["Os", 5.88, -5.78, -8.74], ["Os", 5.78, -5.87, -5.85], ["Os", 5.78, -5.86, -2.89], ["Os", 5.86, -5.81, 0.01], ["Os", 5.7, -5.85, 2.82], ["Os", 5.83, -2.9, -5.83], ["Os", 5.8, -2.93, -2.87], ["Os", 5.85, -2.85, 0.0], ["Os", 5.85, -2.88, 2.92], ["Os", 5.8, 0.0, 0.01], ["Os", 8.71, -14.56, -2.9], ["Os", 8.71, -11.68, -5.84], ["Os", 8.74, -11.64, -2.88], ["Os", 8.72, -11.65, 0.02], ["Os", 8.8, -11.66, 3.06], ["Os", 8.72, -8.77, -5.83], ["Os", 8.67, -8.72, -2.95], ["Os", 8.73, -8.71, 0.03], ["Os", 8.74, -8.75, 2.9], ["Os", 8.73, -8.71, 5.86], ["Os", 8.74, -5.79, -8.77], ["Os", 8.73, -5.84, -5.84], ["Os", 8.75, -5.83, -2.88], ["Os", 8.75, -5.81, -0.01], ["Os", 8.73, -5.8, 2.89], ["Os", 8.72, -2.87, -5.83], ["Os", 8.63, -2.89, -2.96], ["Os", 8.72, -2.92, 0.02], ["Os", 8.73, -2.9, 2.91], ["Os", 8.7, 0.03, -0.02], ["Os", 11.6, -14.55, -2.88], ["Os", 11.64, -11.6, -5.8], ["Os", 11.64, -11.68, -2.91], ["Os", 11.61, -11.67, 0.01], ["Os", 11.64, -11.6, 2.9], ["Os", 11.62, -8.71, -5.83], ["Os", 11.64, -8.71, -2.92], ["Os", 11.66, -8.73, 0.03], ["Os", 11.65, -8.67, 2.94], ["Os", 11.68, -8.65, 5.85], ["Os", 11.65, -5.8, -8.72], ["Os", 11.62, -5.78, -5.81], ["Os", 11.63, -5.8, -2.9], ["Os", 11.63, -5.82, -0.01], ["Os", 11.63, -5.79, 2.92], ["Os", 11.64, -5.81, 5.8], ["Os", 11.63, -2.88, -5.83], ["Os", 11.65, -2.9, -2.93], ["Os", 11.66, -2.93, 0.02], ["Os", 11.64, -2.88, 2.92], ["Os", 11.68, 0.03, 0.04], ["Os", 11.64, 0.03, 2.95], ["Os", 14.5, -14.59, -2.91], ["Os", 14.55, -11.6, -2.93], ["Os", 14.52, -11.6, 0.03], ["Os", 14.57, -11.66, 2.94], ["Os", 14.56, -8.73, -5.8], ["Os", 14.55, -8.73, -2.9], ["Os", 14.59, -8.71, 0.0], ["Os", 14.54, -8.76, 2.9], ["Os", 14.57, -8.76, 5.86], ["Os", 14.54, -5.81, -5.81], ["Os", 14.57, -5.81, -2.91], ["Os", 14.56, -5.8, 0.0], ["Os", 14.54, -5.79, 2.89], ["Os", 14.55, -5.83, 5.83], ["Os", 14.53, -2.91, -5.79], ["Os", 14.56, -2.88, -2.9], ["Os", 14.57, -2.88, 0.0], ["Os", 14.55, -2.9, 2.92], ["Os", 14.6, 0.02, -0.02], ["Os", 14.53, 0.0, 2.89]]}, "run_times": ["relaxations with the learned potential PET-MAD, and not DFT, 4 runs (199 to 212 atoms): 17 to 72 s each on 4 vCPUs (AMD EPYC, Intel Xeon).", "PBEsol relaxation, in VASP, 4 runs (199 to 212 atoms): 717 to 2,556 s each on 32 vCPUs (AMD EPYC).", "r²SCAN single point with optical matrix elements, in VASP, 6 runs (199 to 212 atoms): 1,079 to 3,765 s each on 32 vCPUs (AMD EPYC, Intel Xeon).", "PBEsol single point with optical matrix elements, in VASP, 6 runs (199 to 212 atoms): 813 to 3,120 s each on 32 vCPUs (AMD EPYC).", "LDA single point with optical matrix elements, in VASP, 6 runs (199 to 212 atoms): 1,184 to 2,432 s each on 32 vCPUs (AMD EPYC, Intel Xeon)."]}